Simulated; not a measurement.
{"formula": "BiMgGaS4", "space_group": "Imma", "property": "Bader charges", "method": {"name": "r²SCAN, with Bader's analysis of the density", "program": "our DFT code", "known_error": "In our tests on over 100 crystals, our DFT code's and VASP's mean charges of an element differed by 0.01 e in the median, and by about 0.3 e at most, in perchlorates, where our DFT code's match a calculation with all the electrons."}, "notes": ["Sites are numbered by element in the order of the structure's list, and are given only where an element's atoms differ by 0.05 e or more.", "A Bader charge is not an oxidation state: in a salt it's usually smaller, and in an alloy it also counts how the atoms share the space.", "Our own script averages the atoms' charges, and gives any maximum of the density on a bond between two like atoms of a non-metal or metalloid to those atoms.", "The values leave out spin–orbit coupling.", "The remaining notes are on the crystal's structure and ground state.", "Without spin–orbit coupling, the gap in r²SCAN of a compound of Pb, Bi or Po can be far wider than the real one, as it is in PbTe and Bi₂Te₃."], "values": {"mean_charges_e": {"Bi": 1.39, "Mg": 1.71, "Ga": 1.36, "S": -1.11}, "charges_of_unlike_sites_e": {"S1": -1.05, "S2": -1.18}, "mean_basin_volumes_Å3": {"Bi": 20.7, "Mg": 5.9, "Ga": 13.5, "S": 29.1}}, "structure": {"cell": {"a": 7.537, "b": 7.679, "c": 10.809}, "sites": [["Bi", "4c", 0.25, 0.25, 0.25], ["Mg", "4a", 0, 0, 0], ["Ga", "4e", 0, 0.25, 0.62], ["S", "8h", 0, 0.0153, 0.7571], ["S", "8i", 0.2393, 0.25, 0.993]], "relaxed_in": "r²SCAN", "starting_structure": "a calculated one from the Alexandria database"}, "ground_state": {"method": "r²SCAN", "program": "our DFT code", "energy_above_hull_meV_per_atom": 87, "magnetic_order": "none"}, "run_times": {"this_property": ["Our DFT code, r²SCAN single point with Bader charges (14 atoms, 5×5×5 k-mesh): 21 s on 4 vCPUs (AMD EPYC)."]}}